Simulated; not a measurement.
{"formula": "Sr3AlN3", "space_group": "P6_3/m", "property": "Bader charges", "method": {"name": "r²SCAN, with Bader's analysis of the density", "program": "our DFT code", "known_error": "In our tests on over 100 crystals, our DFT code's and VASP's mean charges of an element differed by 0.01 e in the median, and by about 0.3 e at most, in perchlorates, where our DFT code's match a calculation with all the electrons."}, "notes": ["A Bader charge is not an oxidation state: in a salt it's usually smaller, and in an alloy it also counts how the atoms share the space.", "Our own script averages the atoms' charges, and gives any maximum of the density on a bond between two like atoms of a non-metal or metalloid to those atoms."], "values": {"mean_charges_e": {"Sr": 1.43, "Al": 2.23, "N": -2.18}, "mean_basin_volumes_Å3": {"Sr": 19.7, "Al": 6.5, "N": 23.0}}, "structure": {"cell": {"a": 7.603, "c": 5.37}, "sites": [["Sr", "6h", 0.359, 0.0733, 0.25], ["Al", "2c", "1/3", "2/3", 0.25], ["N", "6h", 0.1061, 0.6951, 0.25]], "relaxed_in": "r²SCAN", "starting_structure": "a calculated one from the Materials Project"}, "ground_state": {"method": "r²SCAN", "program": "our DFT code", "energy_above_hull_meV_per_atom": 49, "magnetic_order": "none"}, "notes_on_the_results": {"notes": ["The remaining notes are on the crystal's structure and ground state.", "Another structure of this formula, one built by analogy with a form of Ca₃AlN₃, in space group P2_1/c, lies 35 meV per atom below the crystal.", "At its size, the gap in r²SCAN is typically 20 to 40% too narrow, by our tests, and can be under half the real one."]}, "run_times": {"this_property": ["Our DFT code, r²SCAN single point with Bader charges (14 atoms, 175 k-points): 13 s on 4 vCPUs (AMD EPYC)."]}}